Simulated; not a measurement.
{"formula": "MoNiRu2", "space_group": "P4/mmm", "property": "relaxed structure and formation energy", "method": {"name": "r²SCAN", "program": "dft", "known_error": "On alloys and other crystals with few anions or none in our tests, it missed measured formation enthalpies by 0.05 eV per atom and volumes by 1.5% on average. Its competing phases and elements may have used any of our builds. Put on one zero, their energies agreed within 0.13 meV per atom in nine of ten, but about one magnetic run in fifty ended in another state."}, "notes": ["A learned potential took the relaxation's first steps, and DFT finished it. No distortion of lower symmetry was looked for, except any that an order of spins or orbitals brings, so the crystal may be unstable against one.", "The hull is built from a list of measured and predicted phases of these elements, in the same method. Most of those were relaxed by a learned potential and then loosely by DFT, which in a few left the potential's cell as it was.", "In our tests the cohesive energies of 22 transition metals missed by 0.4 eV per atom on average, and a compound carries its elements' errors in proportion.", "The states at the Fermi level are averaged over about 0.1 eV.", "The formation energy is relative to bcc Mo, ferromagnetic fcc Ni and hcp Ru.", "Our list of phases has no other structure of this formula, so none was compared."], "values": {"formation_energy_eV_per_atom": -0.002, "energy_above_hull_meV_per_atom": 49, "cohesive_energy_eV_per_atom": 5.72, "band_gap_eV": 0.0, "states_at_fermi_level_per_eV_per_atom": 0.56, "unenhanced_sommerfeld_coefficient_mJ_per_K2_per_mol_of_atoms": 1.32, "density_g_per_cm3": 11.2, "volume_Å3_per_atom": 13.22, "magnetic_order": "none", "dimensions_of_bonding": 3, "is_polar": false, "nearest_neighbours_Å": {"Mo–Ru": 2.64, "Ni–Ru": 2.64}, "neighbours": {"Mo": "8 Ru at 2.64 Å and 4 Ni at 2.69 Å [cuboctahedron]", "Ni": "8 Ru at 2.64 Å and 4 Mo at 2.69 Å [cuboctahedron]", "Ru": "4 Mo at 2.64 Å, 4 Ni at 2.64 Å and 4 Ru at 2.69 Å [cuboctahedron]"}, "shortest_distances_of_other_pairs_Å": {"Mo–Mo": 3.65, "Ni–Ni": 3.65}, "lowest_mixture_of_other_formulas": [{"formula": "MoRu3", "space_group": "P6_3/mmc", "share_of_atoms": 0.667, "formation_energy_eV_per_atom": -0.05, "structure_is_from": "the Materials Project"}, {"formula": "MoNi3", "space_group": "Pmmn", "share_of_atoms": 0.333, "formation_energy_eV_per_atom": -0.054, "structure_is_from": "the Materials Project"}], "energy_above_that_mixture_meV_per_atom": 49}, "structure": {"cell": {"a": 3.807, "c": 3.65}, "sites": [["Mo", "1a", 0, 0, 0], ["Ni", "1c", 0.5, 0.5, 0], ["Ru", "2e", 0, 0.5, 0.5]], "relaxed_in": "r²SCAN", "before_relaxation": {"source": "a calculated one from the Alexandria database", "space_group": "P4/mmm", "cell": {"a": 3.84, "c": 3.698}, "sites": [["Mo", "1a", 0, 0, 0], ["Ni", "1c", 0.5, 0.5, 0], ["Ru", "2e", 0, 0.5, 0.5]]}}, "notes_on_the_results": {"notes": ["No lower state came from starting with parallel or opposed spins."]}, "run_times": {"relaxation_and_ground_state": ["The learned potential PET-OMat, first guess at the structure, which DFT may not use (4 atoms): 11 s on 4 vCPUs (AMD EPYC).", "r²SCAN single point, 11 runs: from 5 s (4 atoms, 588 k-points, light settings) to 15 s (8 atoms, 300 k-points, spin-polarised, light settings) on 4 vCPUs, summing to 1.8 min.", "r²SCAN relaxation (4 atoms, 686 k-points, 6 steps): 13 s on 4 vCPUs (AMD EPYC).", "r²SCAN relaxation (4 atoms, 3,888 k-points, 5 steps): 10 s on 16 vCPUs (AMD EPYC).", "r²SCAN single point with band energies (4 atoms, 800 k-points, bands at 356 k-points): 9 s on 4 vCPUs (AMD EPYC).", "Together these used 12 vCPU-minutes."]}}